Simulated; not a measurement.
{"property": "capture of carriers at a defect's level", "host": "α-Al₂O₃", "formula": "Al2O3", "space_group": "R-3c", "defect": "F on a site of O next to Mg on a site of Al", "symbol": "F_O–Mg_Al", "level": "(-1/-2)", "series": ["Capture at the levels of F_O–Mg_Al in α-Al₂O₃", "Capture at the (-1/-2) level of F_O in α-Al₂O₃, alone and with a neighbouring defect", "Capture at the (-1/-2) level of Mg_Al in α-Al₂O₃, alone and with a neighbouring defect"], "method": "Every value is calculated by DFT, and not measured, in our plane-wave PAW DFT code. Each is under its method's name: the screened hybrid HSE06; DD-r²SCAN, which is r²SCAN with a share of 1/ε∞ = 0.322 of unscreened exact exchange; the middle-range hybrid HISS; or plain r²SCAN, whose gap is too narrow. The cell has 190 sites, on r²SCAN's lattice, with one mean-value k-point and smooth cutoffs centred on 510 eV (HSE06 and HISS) and 570 eV (DD-r²SCAN and r²SCAN). Each charge's start came from a search of many sites, shapes and spins in r²SCAN and HSE06, on an earlier build. HSE06 relaxed those starts. To find two states that a downhill path joins, one charge's structure is then given the other charge and relaxed. Each method relaxed both states at those spins, and followed each along the line through the minima, with closed shells kept unpolarised. Lower electronic states were searched for at both minima's structures, and not at the other points. The points take a looser SCF tolerance than the default, which moved a test's energy by under 0.2 meV. Where the carrier leaves its orbital on the defect, the difference of the two curves is extended as a straight line. Levels have Kumagai and Oba's correction (Phys. Rev. B 89, 195205), and count from that method's own band edges. The ions beyond the cell are added, as a second vibration that a point charge displaces, to the relaxation energies, Huang–Rhys factors, light, barriers and cross-sections. Cross-sections follow Alkauskas, Yan and Van de Walle (Phys. Rev. B 90, 075202), on each method's anharmonic curves. All take HSE06's electron–phonon coupling with the bands within 26 meV of the edge, uncorrected for the cell's charge, and a point charge's Sommerfeld factor at HSE06's harmonic mean mass. That analysis is by our own code. There is no spin–orbit coupling, dispersion term, vibrational entropy or narrowing of the gap by vibrations.", "lab_check": {"result": "This kind missed most of the marks that were set before it was compared with measurements. Only its levels passed. The figures are HSE06's, mostly for Si, Ge and GaN, and no gate oxide or silicon nitride was checked.", "levels": "Passed in HSE06 and DD-r²SCAN, and missed in the other two. 55 of 57 were found, and missed by 0.13 eV on average (10% of the gap), and by up to 0.67. DD-r²SCAN's missed by 0.13, HISS's by 0.18 and r²SCAN's by 0.28. Differences within a host missed by 0.14 eV, which is 90% of their mean size, though those over 0.2 eV had the right sign in 93% of pairs. The only three in oxides (Ga₂O₃ and ZnO) were all about 0.4 eV too shallow (34 to 71% of their depth). HSE06's gaps of GaN and AlN are 8% too narrow, and the other hybrids' 5 to 16% too wide. Oxides' gaps may be further off.", "relaxation_energies": "Missed. 20 were too large by 0.17 eV on average (53% of the measured mean), as an offset and not a factor, and the other hybrids' were larger still. In GaN about 0.07 eV of that comes from how the measured ones are defined. Changes within a host were good to 28%, and those over 0.1 eV had the right sign in 96% of pairs. Ten phonon energies were 37% too low, largely as they leave out the ions beyond the cell.", "light": "Missed. All 16 energies were too low, by 0.45 eV on average (17%; DD-r²SCAN's missed by 12% and HISS's by 11%) and by up to 1.3 in ZnO, though changes over 0.2 eV within a host all had the right sign. Ten widths in GaN were within 11% on average, but their order was unreliable.", "cross_sections": "Missed badly. 30 of 44 got a value. The 16 that release under three times their relaxation energy were off by a median factor of 10, and by up to 10⁵. The other 14 were off by a median factor of about 6,000, and by up to 10¹⁰ or more, nearly all too low, as were all 7 at attractive centres.", "barriers": "Missed. The cross-sections' own had a value for only 11, which missed by 0.02 eV on average, or as much as their size. Of the 16 classical barriers on the curves, 8 were under 0.1 eV, and the rest were 0.12 to 2.3 eV. So a high barrier or a small cross-section here doesn't show that the real capture is slow."}, "known_error": "A random sample, of 69 levels of 25 defects, was repeated in HSE06 in a cell about twice as large, at one k-point. In gaps over 2 eV the levels moved by 0.3% of the gap on average, the relaxation energies by 1.5% of their mean and the barriers by 5% of theirs. In narrower gaps those were 1.3%, 7% and 27%, the last mostly in a few cases. Cross-sections typically moved under twofold, but at worst by over 10⁵ (in Ge). By the later, fuller set of those repeats, about one in nine distances between the minima, and one in seven Huang–Rhys factors, moved by 10% or more. Searching 26 crossings in all coordinates changed their barriers by about 20% of their mean, and lowered 5 by over 0.1 eV. In a small cell, VASP's HSE06 repeated 172 sums of the two relaxation energies to 0.3% of their mean in the wider gaps, and to 0.5% in the narrower. In one more it ended in another electronic state, and was 55% higher. A barrier that rests on an extended curve is rough. Searching 61 defects again, with three times the random moves, found a lower state at 7 of their 183 stable charges (4%).", "definitions": "Q is the mass-weighted distance along the straight line from the higher charge's minimum (x = 0) to the lower's (x = 1). A charge's relaxation energy is its energy at the other's structure above its own minimum. Its phonon energy is from the cell's curvature along Q about that minimum, and its Huang–Rhys factor counts the phonons in its relaxation. A barrier on the curves is the least classical energy at which the two states meet, with the carrier at its band's edge. Tunnelling or a crossing off the line can make a real activation energy far lower, and a repulsive centre's field adds to it. Marcus's is (released − λ)²/4λ, for the mean relaxation energy λ, where the two are within twofold. A capture is inverted if it releases more than the final charge's relaxation energy. Light's energies are vertical ones, between the level and that band's edge. They're given where they lie in the gap and both charges keep the carrier on the defect, and don't show that it glows. A width is at half height, for a Gaussian. It takes one vibration along the line for all those in the cell, and so is narrower than they would give wherever soft and stiff ones both take part. A cross-section is for direct capture by many phonons alone, into one final structure, and is the coefficient over √(3kT/m), with the density-of-states mass. It leaves out capture through excited or hydrogen-like states, other vibrations, Auger capture and light, so a real one can be far larger. The carrier is taken to be in its band, though many oxides trap holes by themselves. A host's atom between the sites, with an empty site beside it, has sometimes just swung aside by about 1 Å, with its bonds whole. A small v is a vacancy.", "notes_with_values_in_HSE06_unless_they_name_another_method": ["Some of these results are doubtful; see the notes after them."], "band_gap_eV": {"HSE06": 8.11, "DD-r²SCAN": 10.15, "HISS": 9.45, "r²SCAN": 7.15}, "level_above_valence_band_eV": {"HSE06": 7.39, "DD-r²SCAN": 8.71, "HISS": 8.21, "r²SCAN": 6.69}, "distance_between_the_minima_u½Å": {"HSE06": 3.43, "DD-r²SCAN": 3.45, "HISS": 3.55, "r²SCAN": 3.52}, "longest_move_of_an_atom_Å": {"HSE06": 0.61, "DD-r²SCAN": 0.62, "HISS": 0.62, "r²SCAN": 0.62}, "part_of_each_relaxation_energy_from_ions_beyond_the_cell_eV": 0.39, "states": [{"charge": -1, "net_spin_μB": 1, "structure_in_HSE06": "One F lies 0.72 Å from a 4-fold site of O, with 2 Al at 1.73 to 2.24 Å and 1 Mg at 1.93 Å. One Mg lies on a 6-fold site of Al, with 1 F at 1.93 Å and 5 O at 1.95 to 2.16 Å. Those two atoms are 1.93 Å apart.", "relaxation_energy_eV": {"HSE06": 2.42, "DD-r²SCAN": 2.51, "HISS": 2.59, "r²SCAN": 2.43}, "phonon_energy_meV": {"HSE06": 37, "DD-r²SCAN": 39, "HISS": 39, "r²SCAN": 36}, "Huang_Rhys_factor": {"HSE06": 58.0, "DD-r²SCAN": 58.0, "HISS": 60.0, "r²SCAN": 59.0}}, {"charge": -2, "net_spin_μB": 0, "structure_in_HSE06": "One F lies between the sites, with 2 Al at 1.77 to 2.18 Å, 1 Mg at 2.02 Å and 3 O at 2.18 to 2.29 Å. One Mg lies on a 6-fold site of Al, with 5 O at 1.97 to 2.33 Å and 1 F at 2.02 Å. A 4-fold site of O is empty, 1.31 Å from the F and 1.66 Å from the Mg. Those two atoms are 2.02 Å apart.", "relaxation_is_a_rough_one_from_an_extended_curve_in": "HSE06 and r²SCAN", "relaxation_energy_eV": {"HSE06": 1.72, "DD-r²SCAN": 1.89, "HISS": 1.97, "r²SCAN": 1.59}, "phonon_energy_meV": {"HSE06": 39, "DD-r²SCAN": 39, "HISS": 39, "r²SCAN": 39}, "Huang_Rhys_factor": {"HSE06": 38.0, "DD-r²SCAN": 42.0, "HISS": 44.0, "r²SCAN": 35.0}}], "electron_capture": {"reaction": "F_O–Mg_Al(-1) + e⁻ → F_O–Mg_Al(-2)", "centre": "repulsive", "energy_released_eV": {"HSE06": 0.73, "DD-r²SCAN": 1.44, "HISS": 1.23, "r²SCAN": 0.46}, "barrier_on_the_curves_eV": {"DD-r²SCAN": 0.05}, "Marcus's_barrier_eV": {"HSE06": 0.22, "DD-r²SCAN": 0.07, "HISS": 0.12, "r²SCAN": 0.3}, "absorbed_light_that_frees_the_carrier_eV": {"HSE06": 3.14, "DD-r²SCAN": 3.95, "HISS": 3.82, "r²SCAN": 2.89}, "direct_multiphonon_cross_section_at_300_K_cm²": {"HSE06": 2.3e-18, "DD-r²SCAN": 1e-15, "HISS": 1.2e-16, "r²SCAN": 4.6e-20}, "its_range_among_the_hybrids_in_decades": 2.6, "in_HSE06": {"coupling_eV_per_u½Å": 0.17, "coupling_taken_at": "F_O–Mg_Al(-2)", "Sommerfeld_factor_at_300_K": 0.011, "coefficient_at_300_K_cm³_per_s": 4.3e-11, "cross_section_cm²": {"150 K": 2.9e-20, "450 K": 2.2e-17}, "its_activation_energy_near_300_K_eV": 0.16}}, "hole_capture": {"reaction": "F_O–Mg_Al(-2) + h⁺ → F_O–Mg_Al(-1)", "centre": "attractive", "energy_released_eV": {"HSE06": 7.39, "DD-r²SCAN": 8.71, "HISS": 8.21, "r²SCAN": 6.69}, "barrier_rests_on_an_extended_curve_in": "r²SCAN", "barrier_on_the_curves_eV": {"HSE06": "over 2.5", "DD-r²SCAN": "over 2.5", "HISS": "over 2.5", "r²SCAN": "over 2.5"}, "Marcus's_barrier_eV": {"HSE06": "over 2.5", "DD-r²SCAN": "over 2.5", "HISS": "over 2.5", "r²SCAN": "over 2.5"}, "emitted_light_eV": {"HSE06": 4.97, "DD-r²SCAN": 6.2, "HISS": 5.63, "r²SCAN": 4.26}, "its_width_at_0_K_eV": {"HSE06": 0.82, "DD-r²SCAN": 0.83, "HISS": 0.84, "r²SCAN": 0.81}, "doubts_on_the_cross_section": "In HSE06 the capture releases over three times its relaxation energy, where one vibration gives far too little, and other routes usually take over. An attractive centre often captures much faster through its hydrogen-like states.", "direct_multiphonon_cross_section_at_300_K_cm²": {"HSE06": "under 1e-24", "DD-r²SCAN": "under 1e-24", "HISS": "under 1e-24", "r²SCAN": "under 1e-24"}, "in_HSE06": {"coupling_eV_per_u½Å": 0.0081, "coupling_taken_at": "F_O–Mg_Al(-2)", "Sommerfeld_factor_at_300_K": 31.0}}, "agreement_between_methods": {"the_level_lies": {"in the gap's upper half": "HSE06, DD-r²SCAN, HISS and r²SCAN"}, "the_lower_barrier_on_the_curves_is": {"the electron's": "HSE06, DD-r²SCAN, HISS and r²SCAN"}, "the_electron's_capture_is": {"not inverted": "HSE06, DD-r²SCAN, HISS and r²SCAN"}, "the_hole's_capture_is": {"inverted": "HSE06, DD-r²SCAN, HISS and r²SCAN"}, "range_of_λ_among_the_hybrids_as_percent_of_its_mean": 10}, "atoms_in_HSE06": {"orbital_that_takes_the_carrier": "By Löwdin's projections at x = 0.5 and one k-point, which can make like atoms differ, it has 34% on Al3 (mostly p), 12% on Al2 (mostly p), 6% on Al1 (mostly p), 6% on F1 (mostly p) and 6% on O8 (mostly p), and 4% on the half of the atoms that is furthest from the defect.", "bonds_and_near_distances_that_change_most_Å_from_-1_to_-2": ["Al4–F1 2.841 → 2.180", "O4–Mg1 2.087 → 2.265", "O5–Mg1 2.159 → 2.333", "Al1–O9 1.867 → 2.034", "Al1–O6 1.868 → 1.963", "O10–Al3 1.832 → 1.925"], "columns": "atom | place at x = 0, in Å from the defect's middle | move to x = 1, in Å | moments at x = 0 and 1, in μB | Bader charges likewise", "nearest_atoms": ["F1 | -0.24 0.92 -0.21 | 0.24 0.29 0.48 | 0.12 0.00 | -1.01 -1.01", "Mg1 | 0.24 -0.92 0.21 | -0.09 0.11 -0.10 | 0.06 0.00 | 1.74 1.72", "Al1 | 0.34 1.96 -1.47 | -0.14 -0.15 0.08 | 0.03 0.00 | 2.59 2.54", "O1 | -0.53 -2.51 -0.61 | -0.01 0.00 0.00 | 0.01 0.00 | -1.73 -1.73", "O2 | 2.01 -0.76 -0.60 | -0.01 0.01 0.01 | 0.00 0.00 | -1.72 -1.72", "O3 | -1.27 -0.87 1.64 | 0.01 0.02 0.00 | 0.02 0.00 | -1.73 -1.73", "O4 | 0.98 -2.22 1.66 | 0.01 -0.01 0.00 | 0.00 0.00 | -1.72 -1.72", "O5 | 1.07 0.37 1.73 | 0.13 -0.06 0.14 | 0.00 0.00 | -1.71 -1.71", "Al2 | -2.20 0.44 0.76 | 0.02 0.02 -0.04 | 0.11 0.00 | 2.54 2.52", "O6 | 1.99 1.79 -0.61 | 0.03 -0.01 -0.04 | 0.00 0.00 | -1.72 -1.72", "Al3 | -2.16 0.44 -1.93 | 0.12 0.01 0.06 | 0.26 0.00 | 2.15 1.35", "O7 | -2.88 1.74 -0.55 | -0.04 0.04 0.03 | 0.05 0.00 | -1.76 -1.76", "Al4 | 0.25 1.83 2.44 | -0.01 -0.04 -0.08 | 0.00 0.00 | 2.58 2.59", "O8 | -2.97 -0.85 -0.56 | 0.00 -0.01 0.00 | 0.09 0.00 | -1.81 -1.76", "O9 | 0.98 3.15 -2.75 | -0.01 -0.04 0.01 | 0.00 0.00 | -1.73 -1.73", "O10 | -3.80 0.58 -2.74 | 0.04 0.01 0.02 | 0.00 0.00 | -1.73 -1.73"]}, "curves_in_HSE06": {"columns": "x | Q in u½Å | the cell's energy in eV above its own minimum, of F_O–Mg_Al(-1) | of F_O–Mg_Al(-2). Brackets mark a point that the curve leaves out, as one charge's electrons are changing their state there or before it, and a dash one that wasn't obtained.", "points": ["-1.48 | -5.09 | 3.004 | –", "-1.02 | -3.49 | 1.310 | (2.720)", "-0.57 | -1.95 | 0.538 | (1.973)", "-0.27 | -0.91 | 0.134 | (1.614)", "0.00 | 0.00 | 0.000 | (1.253)", "0.17 | 0.57 | 0.055 | 0.989", "0.33 | 1.14 | 0.221 | 0.707", "0.50 | 1.71 | 0.498 | 0.436", "0.67 | 2.29 | 0.888 | 0.209", "0.83 | 2.86 | 1.393 | 0.056", "1.00 | 3.43 | 2.021 | 0.000", "1.27 | 4.35 | 3.304 | 0.167", "1.50 | 5.14 | 4.713 | 0.634", "1.72 | 5.90 | 6.377 | 1.454", "1.92 | 6.58 | 8.295 | 2.681"]}, "host_crystal": {"primitive_cell_Å": ["-4.7596 0.0000 0.0000", "2.3798 -4.1219 0.0000", "-2.3798 1.3740 4.3321"], "supercell_matrix": [[-2, -3, -1], [0, 2, -1], [3, 0, -1]], "nearest_image_Å": 12.7, "means_over_directions_in_r²SCAN": {"optical_permittivity": 3.1, "static_permittivity": 10.1, "mean_longitudinal_optical_phonon_meV": 108}, "masses_of_one_band_and_valley_in_HSE06": {"electron": {"density_of_states": 0.38, "harmonic_mean": 0.38}, "hole": {"density_of_states": 2.1, "harmonic_mean": 0.9}}}, "notes_on_the_results": {"notes_with_values_in_HSE06_unless_they_name_another_method": ["F_O–Mg_Al(-1) is never the lowest charge (a negative U), by at least 0.57 eV: 0 and -2 are equal at 7.96 eV from the valence band's edge.", "In F_O–Mg_Al(-2), F has left its site.", "In the search for starts this pair at -2 lay above its separated parts at every Fermi level, so there it isn't bound, and would last only while they can't move.", "In HSE06, DD-r²SCAN, HISS and r²SCAN an atom moves by over 0.6 Å, so one straight vibration describes the change only roughly."]}, "run_times": ["HSE06 relaxation and search for lower electronic states in our DFT code, 3 runs (190 atoms): 25 to 33 s each on one H100.", "HSE06 in our DFT code: both charges' relaxations, the points of both curves, and the searches for lower electronic states (190 atoms): 164 s on one H100.", "HSE06 relaxation of the perfect supercell, and band edges in the primitive cell, in our DFT code (190 atoms): 22 s on one H200.", "HSE06 electron–phonon couplings with the band edges in our DFT code (190 atoms): 110 s on one H100.", "DD-r²SCAN in our DFT code: both charges' relaxations, the points of both curves, and the searches for lower electronic states (190 atoms): 245 s on one H100.", "DD-r²SCAN relaxation of the perfect supercell, and band edges in the primitive cell, in our DFT code (190 atoms): 15 s on one H100.", "HISS in our DFT code: both charges' relaxations, the points of both curves, and the searches for lower electronic states (190 atoms): 245 s on one H100.", "HISS relaxation of the perfect supercell, and band edges in the primitive cell, in our DFT code (190 atoms): 28 s on one H200.", "r²SCAN in our DFT code: both charges' relaxations, the points of both curves, and the searches for lower electronic states (190 atoms): 1,422 s on 32 vCPUs (Intel Xeon 6975P-C).", "r²SCAN relaxation of the perfect supercell, and band edges in the primitive cell, in our DFT code (190 atoms): 20 s on 32 vCPUs (Intel Xeon)."]}